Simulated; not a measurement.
{"formula": "Dy2S3", "space_group": "Pnma", "property": "relaxed structure and ground state", "method": {"name": "AM05", "program": "VASP 6.6.1", "in_general": "The crystal is relaxed with density functional theory in VASP, a plane-wave PAW code, using AM05, a GGA functional, with spin. DFT starts from a learned potential's guess (PET-MAD or PET-OMat) where that lies near the starting structure, and from the starting structure too where the guess goes far. A few collinear magnetic orders are tried wherever a moment survives, and the relaxation keeps the starting symmetry unless such an order lowers it. All this is at 0 K, for perfectly ordered crystals, without zero-point energy, spin–orbit coupling, a Hubbard U or long-range dispersion forces. VASP gives the energies, forces and stresses, and our own optimiser moves the atoms and the cell, with the stress corrected for the finite cutoff.", "caveats": ["Holding 4f in the core can leave false steps in formation energy against La and Lu, which keep it in the valence. We haven't measured them in AM05. A frozen 4f shell overstates the lanthanides' contraction. In our r²SCAN tests against measured cells, insulators' volumes were typically 2% too large with Pr or Nd and 1 to 2% too small with Dy to Tm, against 0.5% too large with Y, La or Lu.", "Our PAW files hold the 4f electrons of Dy in the core, as those of a trivalent ion, so its 4f moments and levels are left out unless a method treats that shell by name."]}, "notes": ["Dy is calculated as trivalent, with its 4f electrons held in the core, so their moment and levels are left out.", "Holding 4f in the core can leave false steps in formation energy against La and Lu, which keep it in the valence. We haven't measured them in AM05. A frozen 4f shell overstates the lanthanides' contraction. In our r²SCAN tests against measured cells, insulators' volumes were typically 2% too large with Pr or Nd and 1 to 2% too small with Dy to Tm, against 0.5% too large with Y, La or Lu."], "values": {"volume_Å3_per_atom": 20.7, "density_g_per_cm3": 6.76, "band_gap_eV": 0.55, "least_direct_gap_eV": 0.55, "magnetic_order_without_4f_moments": "none"}, "structure": {"cell": {"a": 7.194, "b": 3.841, "c": 14.983}, "sites": [["Dy", "4c", 0.1408, 0.25, 0.2044], ["Dy", "4c", 0.2663, 0.25, 0.9572], ["S", "4c", 0.0077, 0.25, 0.3914], ["S", "4c", 0.1491, 0.25, 0.7817], ["S", "4c", 0.3766, 0.25, 0.5676]], "relaxed_in": "AM05", "starting_structure": "a measured one from the Crystallography Open Database", "before_relaxation": {"space_group": "Pnma", "cell": {"a": 7.284, "b": 3.881, "c": 15.143}, "sites": [["Dy", "4c", 0.1406, 0.25, 0.2043], ["Dy", "4c", 0.2669, 0.25, 0.9571], ["S", "4c", 0.0093, 0.25, 0.3921], ["S", "4c", 0.1499, 0.25, 0.7816], ["S", "4c", 0.3754, 0.25, 0.567]]}}, "measured": ["Measured at an unlisted temperature: a = 7.284 Å, b = 3.881 Å and c = 15.143 Å (Meetsma et al., Acta Crystallographica C, 1991; COD 2000171). The relaxed volume is 3.3% smaller. In the measured cell, the relaxed fractional coordinates put every atom within 0.02 Å of its measured place."], "notes_on_the_results": {"notes": ["Relaxed Dy₂S₃: space group Pnma, 20 atoms in the primitive cell, 20.70 Å³ per atom, 6.76 g/cm³", "Neighbours: Dy1 has 8 S at 2.70 to 3.00 Å. Dy2 has 7 S at 2.70 to 2.86 Å. S1 has 5 Dy at 2.70 to 3.00 Å. S2 has 5 Dy (2 at 2.70, 1 at 2.76 and 2 at 2.84 Å). S3 has 5 Dy (2 at 2.73, 2 at 2.81 and 1 at 2.83 Å). The shortest Dy–Dy distance is 3.81 Å.", "Elemental S couldn't be calculated in AM05, so there is no formation energy.", "Magnetism: no moments survive from a start with parallel spins. Dy's 4f moment is left out, since its 4f electrons are held in the core.", "Band gap (AM05): 0.55 eV, direct, at Γ. The valence bands are as high at a point near k = (0.42, 0, 0), to within 0.01 eV. Here k is in the reciprocal axes of the conventional cell."]}, "run_times": {"this_calculation": ["The learned potential PET-OMat, first guess at the structure, which DFT may not use (20 atoms): 9 s on 4 vCPUs (Intel Xeon).", "VASP, AM05 single point, 3 runs (20 atoms): from 41 s (60 k-points) to 64 s (64 k-points) on 32 vCPUs (AMD EPYC), summing to 2.5 min.", "The learned potential PET-OMat, finite-difference Hessian to precondition DFT's relaxation (20 atoms): 13 s on 4 vCPUs (AMD EPYC).", "VASP, AM05 relaxation (20 atoms, 24 k-points, 3 steps): 93 s on 32 vCPUs (AMD EPYC).", "VASP, AM05 single point with band energies (20 atoms, 60 k-points, bands at 101 k-points): 2.1 min on 32 vCPUs (AMD EPYC).", "Together these used 3.3 vCPU-hours."]}}